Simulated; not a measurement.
{"formula": "NbH", "space_group": "Cccm", "property": "Seebeck coefficient against doping and temperature", "of": {"carriers": "holes"}, "method": {"name": "Boltzmann equation at a constant relaxation time, on HSE06's bands with spin–orbit coupling, as our own script fitted them to its levels and r²SCAN's", "program": "The DFT code and BoltzTraP2 26.3.1", "known_error": "In our tests on five undoped semimetals at 300 K, it had the wrong sign in two, and missed the measured coefficients by 8 to 79 μV/K, while it gave another, Fe₂VAl, a false gap of about 1 eV. In later tests with the DFT code on ScAs and WSi₂, whose bands overlap by over 1 eV, it had the right signs, and missed their small coefficients by up to 7 μV/K. Our only test on a doped crystal whose bands overlap by over 0.1 eV in r²SCAN was Cu₃SbSe₄, which is really a semiconductor, and there it missed measured coefficients by up to 370 μV/K."}, "notes": ["Each mass is that of one parabolic band with as many holes and the same conductivity or Seebeck coefficient. Those are of the holes alone, and count the undoped crystal's own among them. The Seebeck mass is null where no such band was found.", "The values without an axis are for grains of all orientations side by side.", "While one sign of carrier conducts, the coefficient depends on how the relaxation time changes with energy, and not on its length. The second set of values has scattering in proportion to the density of states, which in doped crystals missed measurements by more, nearly always falling short, and sometimes had the wrong sign. Among undoped semimetals it had the measured sign in CoSi, NbP, NbAs, TaAs and ScAs, but on r²SCAN's bands not in Fe₂VAl.", "Doping only moves the Fermi level in the static crystal's bands, which is crude at 10²¹ per cm³. Phonon drag and polarons are left out, and whether the crystal can be so doped or so heated isn't calculated."], "caution": "Some of these results are doubtful; see the notes after them.", "values": {"seebeck_coefficient_microvolt_per_K": null}, "structure": {"cell": {"a": 3.506, "b": 4.828, "c": 4.906}, "sites": [["Nb", "4e", 0.25, 0.25, 0], ["H", "4a", 0, 0, 0.25]], "relaxed_in": "r²SCAN", "starting_structure": "a calculated one from the Materials Cloud three-dimensional crystals database, as copied in the data set Massive Atomic Diversity"}, "ground_state": {"method": "r²SCAN", "program": "dft", "energy_above_hull_meV_per_atom": 0, "magnetic_order": "none"}, "notes_on_the_results": {"notes": ["The fit to HSE06's levels misses by more than our check allows. The interpolation misses further points by about 25 meV and puts a band edge 44 meV beyond every calculated level, which is more than our check allows. So the figures are only a guide, and aren't counted as this crystal's values.", "The bands are r²SCAN's, corrected by a fit to HSE06's own levels at 128 k-points. Near the edges the fit misses a point that is left out of it by about 30 meV, on average.", "The bands have an overlap of 3.72 eV, against an overlap of 3.08 eV in r²SCAN with spin–orbit coupling. A narrow gap or an overlap can change much with the method, and these results with it.", "Within 0.3 eV of their top, the valence bands have maxima at a point near k = (0.12, 0.97, 0) (2 valleys). Here k is in the reciprocal axes of the conventional cell. Near the valence band's top the fit misses one of HSE06's own levels by 29 meV, so a valley there may be only the fit's, and the holes' masses and coefficients may be well off. Valleys with a barrier of under 15 meV between them count as one.", "BoltzTraP2 interpolated the bands from 704 k-points that symmetry leaves distinct, and misses further points in and around the overlap by about 25 meV.", "If the real crystal has a gap, even HSE06 may leave it too narrow or closed, since the structure was relaxed without one, which can move the bonds that set it.", "The undoped crystal's own electrons and holes change the coefficient by 10 μV/K or more up to 10²¹ per cm³ at 300 K, up to 10²¹ at 600 K and up to 10²¹ at 900 K, and the second set's often at heavier doping and lower temperature too. Those values, of which some even have their sign reversed, hang on the overlap, and on giving electrons and holes the same relaxation time.", "The undoped values hang on the overlap, and the coefficient above all on the assumption that electrons and holes have the same relaxation time. At 300, 600 and 900 K the two sets disagree even in its sign, so the bands alone don't settle it.", "No doping that was calculated gives the coefficient the carriers' own sign, so they have no power factor."]}, "run_times": {"this_property": ["r²SCAN+SOC single point with band energies, 6 runs (4 atoms, 1,152 k-points): from 7 s (bands at 40 k-points) to 15 s (bands at 261 k-points) on 16 vCPUs, summing to 61 s.", "Gaussian-process model of a hybrid's correction to the bands, 5 runs: 1 to 2 s each on 4 vCPUs (AMD EPYC), summing to 6 s.", "HSE06+SOC single point with band energies, 4 runs (4 atoms, 180 k-points, light settings): from 11 s to 23 s (both of those: bands at 20 k-points) on 16 vCPUs, summing to 69 s.", "BoltzTraP2, band interpolation and Boltzmann transport (4 atoms, 10 bands, 704 irreducible k-points): 18 s on 4 vCPUs (AMD EPYC).", "BoltzTraP2, band interpolation and search for valleys (4 atoms, 10 bands, 704 irreducible k-points): 10 s on 4 vCPUs (AMD EPYC).", "Together these used 37 vCPU-minutes."]}}